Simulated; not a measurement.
{"formula": "SrLa7Cu3ZnO16", "space_group": "P1", "property": "band gap and magnetic moments under pressure", "method": {"name": "r²SCAN, from cells of slightly less and more volume with the shape and atoms relaxed, at 0 K", "program": "dft", "known_error": "In our tests of r²SCAN on nine mostly stiff crystals without moments, the gap's dE/d ln V was on average 1.0 eV from the measured one and its dE/dP 7 meV per GPa, though a soft crystal's error per GPa can be many times that, and those tests say nothing of a magnet's slopes."}, "notes": ["The remaining notes are on the crystal's structure and ground state.", "r²SCAN can choose the wrong magnetic order, or give one to a crystal that really has none."], "caution": "Some of these results are doubtful; see the notes after them.", "structure": {"cell": {"a": 5.413, "b": 7.099, "c": 10.347, "alpha": 72.48, "beta": 89.83, "gamma": 89.75}, "sites": [["Sr", "1a", 0.003, -0.0001, -0.0007], ["La", "1a", 0.0092, 0.9156, 0.6412], ["La", "1a", 0.0117, 0.4245, 0.1359], ["La", "1a", 0.4909, 0.6711, 0.8898], ["La", "1a", 0.4912, 0.1742, 0.3892], ["La", "1a", 0.5165, 0.2427, 0.7559], ["La", "1a", 0.5156, 0.759, 0.2427], ["La", "1a", 0.9968, 0.5013, 0.4985], ["Cu", "1a", 0.0029, 0.9666, 0.3163], ["Cu", "1a", 0.0043, 0.4571, 0.8223], ["Cu", "1a", 0.5052, 0.2099, 0.0688], ["Zn", "1a", 0.5036, 0.7016, 0.5657], ["O", "1a", 0.0448, 0.7229, 0.9078], ["O", "1a", 0.0493, 0.2392, 0.4115], ["O", "1a", 0.248, 0.8295, 0.4364], ["O", "1a", 0.2496, 0.5629, 0.6915], ["O", "1a", 0.2589, 0.084, 0.1948], ["O", "1a", 0.2601, 0.3286, 0.9409], ["O", "1a", 0.463, 0.4908, 0.1602], ["O", "1a", 0.4649, 0.9757, 0.6596], ["O", "1a", 0.5268, 0.9368, 0.9776], ["O", "1a", 0.5355, 0.4487, 0.4791], ["O", "1a", 0.7503, 0.1054, 0.201], ["O", "1a", 0.7501, 0.3485, 0.9479], ["O", "1a", 0.7567, 0.857, 0.4455], ["O", "1a", 0.7576, 0.5912, 0.7002], ["O", "1a", 0.9531, 0.186, 0.7189], ["O", "1a", 0.9548, 0.6776, 0.2339]], "relaxed_in": "r²SCAN", "starting_structure": "a calculated one from the Alexandria database"}, "values": {"gap_slope_with_pressure_meV_per_GPa": -3.4, "gap_slope_with_log_volume_eV": 0.44, "least_direct_gap_slope_with_log_volume_eV": null, "log_moment_slope_with_log_volume": null, "hydrostatic_bulk_modulus_GPa": 131}, "ground_state": {"method": "r²SCAN", "program": "dft", "energy_above_hull_meV_per_atom": 25, "band_gap_eV": 0.37, "magnetic_order": "antiferromagnetic"}, "notes_on_the_results": {"notes": ["With 1% less and more volume (steps of 0.01 in ln V), and the shape and atoms relaxed, in the same magnetic order, the pressure changes by +1.34 and −1.27 GPa, which is a bulk modulus of 131 GPa. Each 1% of volume changes a by 0.51%, b by 0.25% and c by 0.25%, and the angles too.", "The r²SCAN gap changes by −5 meV when squeezed and by +4 meV when stretched, so dE/d ln V is 0.44 eV and dE/dP is −3.4 meV per GPa.", "The least direct gap is given no slope, since the cell folds the bands of a smaller one.", "The moments are too weak for a slope, at 0.043 μB per atom. From the squeezed cell to the stretched one, the integral of the spin density's size is 0.042, 0.043 and 0.043 μB per atom.", "A slope of under 1 eV in the volume is within the method's error, so even its sign is unsure.", "The remaining notes are on the crystal's structure and ground state.", "Against the structure on which the magnetic orders were first compared, the lowest one's relaxation shifts atoms by up to 0.06 Å.", "Without a U, the gap in r²SCAN of a compound with moments on an open d shell can be several times too narrow."]}, "run_times": {"this_property": ["r²SCAN relaxation in a fixed cell, 9 runs (56 atoms, 72 k-points, spin-polarised): from 5.3 min (1 step) to 19 min (5 steps) on 16 vCPUs (Intel Xeon), summing to 1.7 h.", "r²SCAN single point with band energies, 3 runs (56 atoms, 72 k-points, bands at 62 k-points, spin-polarised): 3.5 to 7.8 min each on 16 vCPUs, summing to 17 min.", "Together these used 32 vCPU-hours."]}}